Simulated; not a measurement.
{"formula": "Y5PdAl4", "space_group": "P4/mmm", "property": "vacancy", "of": {"defect": "Pd vacancy", "charge": 0}, "method": {"name": "r²SCAN supercell, relaxed in a fixed cell", "program": "dft", "known_error": "In 25 pure metals the vacancy's energy was 0.3 eV from the measured one on average and up to 1.1 eV off; no alloy or metallic compound was checked, and of magnetic compounds only two oxides, whose O vacancies were 0.3 and 0.9 eV too high."}, "notes": ["It is in a supercell of 80 atoms that repeats every 10.1 Å.", "In the compound the chemical potential of Pd is at most its element's, and wherever it is lower, the vacancy costs less by as much."], "structure": {"cell": {"a": 3.578, "c": 17.968}, "sites": [["Y", "1a", 0, 0, 0], ["Y", "2g", 0, 0, 0.2025], ["Y", "2g", 0, 0, 0.4059], ["Pd", "1d", 0.5, 0.5, 0.5], ["Al", "2h", 0.5, 0.5, 0.101], ["Al", "2h", 0.5, 0.5, 0.3035]], "relaxed_in": "r²SCAN", "starting_structure": "a calculated one from the Alexandria database"}, "values": {"formation_energy_with_its_atom_put_in_its_element_eV": 2.2, "the_same_with_no_atom_moved_eV": 2.22, "element_as": "fcc Pd (space group Fm-3m, ferromagnetic in r²SCAN, unlike the real metal; the moments lower that metal by about 10 meV per Pd atom)", "change_of_net_moment_muB": 0.0}, "ground_state": {"method": "r²SCAN", "program": "dft", "energy_above_hull_meV_per_atom": 41, "magnetic_order": "none"}, "notes_on_the_results": {"notes": ["Relaxing moves the nearest atoms: 8 Y by 0.01 Å inwards; 2 Al by 0.03 Å inwards; 4 Pd by under 0.01 Å.", "A learned potential (PET-OMat) gave DFT its first guess, and found no other low minimum by pushing the atoms around this vacancy."]}, "run_times": {"this_property": ["The learned potential PET-OMat, relaxations of a supercell with a vacancy (79 atoms, 1 defect position): 29 s on 16 vCPUs (Intel Xeon).", "r²SCAN relaxation in a fixed cell, 2 runs (8 k-points): 46 s (79 atoms, 4 steps) and 84 s (80 atoms, 3 steps) on 16 vCPUs (Intel Xeon).", "r²SCAN single point, 4 runs (79 atoms): from 30 s (8 k-points, spin-polarised) to 81 s (96 k-points) on 16 vCPUs, summing to 3.5 min.", "r²SCAN single point, 2 runs (10 atoms): 10 s (64 k-points) and 32 s (768 k-points) on 4 vCPUs (Intel Xeon).", "Together these used 1.7 vCPU-hours.", "Its runs, timed or not, include those on the perfect crystal, but not any shared ones behind its element's energy."]}}